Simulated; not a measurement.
{"formula": "BaGeTeO6", "space_group": "P-31c", "property": "Seebeck coefficient against doping and temperature", "of": {"carriers": "electrons"}, "method": {"name": "Boltzmann equation at a constant relaxation time, on HSE06's bands with spin–orbit coupling, as our own script fitted them to its levels and r²SCAN's", "program": "The DFT code and BoltzTraP2 26.3.1", "known_error": "In our only tests with gaps over 1 eV in r²SCAN, on three oxides and TiCoSb, whose gaps reach 2.2 eV, it fell short of all 14 measured coefficients, typically by a third."}, "notes": ["BoltzTraP2 interpolated the bands from 53 k-points that symmetry leaves distinct, and misses further points near the edges by about 4 meV.", "Each mass is that of one parabolic band with as many electrons and the same conductivity or Seebeck coefficient.", "The values without an axis are for grains of all orientations side by side.", "While one sign of carrier conducts, the coefficient depends on how the relaxation time changes with energy, and not on its length. The second set of values has scattering in proportion to the density of states, which in doped crystals missed measurements by more, nearly always falling short, and sometimes had the wrong sign.", "The highest power factor is sought among the dopings of 10¹⁷ to 10²¹ per cm³ that give the coefficient the carriers' own sign, and leave the Fermi level within 0.5 eV of the gap.", "Doping only moves the Fermi level in the static crystal's bands, which is crude at 10²¹ per cm³. Phonon drag and polarons are left out, and whether the crystal can be so doped or so heated isn't calculated.", "The remaining notes are on the crystal's structure and ground state.", "The gap in r²SCAN is typically 20 to 30% too narrow, by our tests."], "caution": "Some of these results are doubtful; see the notes after them.", "structure": {"cell": {"a": 5.11, "c": 11.698}, "sites": [["Ba", "2b", 0, 0, 0], ["Ge", "2c", "1/3", "2/3", 0.25], ["Te", "2d", "2/3", "1/3", 0.25], ["O", "12i", 0.0039, 0.3886, 0.1572]], "relaxed_in": "r²SCAN", "starting_structure": "a calculated one from the Alexandria database"}, "values": {"net_doping_per_cm3": [1e+18, 1e+19, 1e+20, 1e+21], "seebeck_coefficient_microvolt_per_K": {"300 K": [-398, -208, -70, null], "600 K": [-492, -296, -125, null], "900 K": [-547, -350, -167, null]}, "seebeck_coefficient_with_scattering_by_density_of_states_microvolt_per_K": {"300 K": [-349, -163, -43, null], "600 K": [-438, -244, -84, null], "900 K": [-490, -294, -116, null]}, "seebeck_coefficient_by_axis_microvolt_per_K": {"a": {"300 K": [-400, -209, -69, null], "600 K": [-492, -297, -124, null], "900 K": [-548, -351, -169, null]}, "c": {"300 K": [-395, -203, -74, null], "600 K": [-489, -295, -127, null], "900 K": [-544, -347, -163, null]}}, "conductivity_over_relaxation_time_1e18_per_ohm_m_s": {"300 K": [0.058, 0.58, 5.3, null], "600 K": [0.055, 0.55, 5.2, null], "900 K": [0.052, 0.52, 4.9, null]}, "conductivity_over_relaxation_time_by_axis_1e18_per_ohm_m_s": {"a": {"300 K": [0.065, 0.65, 6.1, null], "600 K": [0.062, 0.62, 5.9, null], "900 K": [0.059, 0.59, 5.6, null]}, "c": {"300 K": [0.043, 0.43, 3.7, null], "600 K": [0.04, 0.39, 3.7, null], "900 K": [0.037, 0.37, 3.5, null]}}, "fermi_level_above_the_conduction_band_bottom_eV": {"300 K": [-0.06, 0.01, 0.15, null], "600 K": [-0.17, -0.04, 0.13, null], "900 K": [-0.3, -0.12, 0.11, null]}, "conductivity_mass_in_electron_masses": {"300 K": [0.49, 0.49, 0.54, null], "600 K": [0.51, 0.52, 0.55, null], "900 K": [0.54, 0.55, 0.57, null]}, "seebeck_mass_in_electron_masses": {"300 K": [0.48, 0.48, 0.52, null], "600 K": [0.49, 0.49, 0.51, null], "900 K": [0.5, 0.51, 0.52, null]}, "highest_power_factor_over_relaxation_time_1e10_W_per_m_K2_s": {"300 K": 2.8, "600 K": 8.1, "900 K": 14}, "doping_at_that_power_factor_per_cm3": {"300 K": 3e+19, "600 K": 9e+19, "900 K": 1e+20}, "seebeck_coefficient_at_that_power_factor_microvolt_per_K": {"300 K": -129, "600 K": -132, "900 K": -144}, "gap_of_these_bands_eV": 5.04}, "ground_state": {"method": "r²SCAN", "program": "dft", "energy_above_hull_meV_per_atom": 0, "magnetic_order": "none"}, "notes_on_the_results": {"notes": ["The bands are r²SCAN's, corrected by a fit to HSE06's own levels at 38 k-points. Near the edges the fit misses a point that is left out of it by about 5 meV, on average.", "The bands have a gap of 5.04 eV, against a gap of 3.96 eV in r²SCAN with spin–orbit coupling.", "Within 0.3 eV of their bottom, the conduction bands have minima at Γ (one valley).", "A null Seebeck coefficient at one doping is where the Fermi level would lie over 0.5 eV beyond the gap, which wasn't calculated."]}, "run_times": {"this_property": ["r²SCAN+SOC single point with band energies, 3 runs (18 atoms, 48 k-points): from 16 s (bands at 8 k-points) to 40 s (bands at 58 k-points) on 16 vCPUs (Intel Xeon), summing to 77 s.", "Gaussian-process model of a hybrid's correction to the bands, 3 runs: 1 to 2 s each on 4 vCPUs (AMD EPYC), summing to 4 s.", "HSE06+SOC single point with band energies, 4 runs (18 atoms, 32 k-points, light settings): from 88 s (bands at 6 k-points) to 3.0 min (bands at 9 k-points) on 32 vCPUs (Intel Xeon), summing to 9.7 min.", "BoltzTraP2, band interpolation and Boltzmann transport (18 atoms, 20 bands, 53 irreducible k-points): 6 s on 4 vCPUs (AMD EPYC).", "BoltzTraP2, band interpolation and search for valleys (18 atoms, 20 bands, 53 irreducible k-points): 2 s on 4 vCPUs (AMD EPYC).", "Together these used 5.5 vCPU-hours."]}}